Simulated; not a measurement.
{"formula": "CsH2AsO4", "space_group": "Fdd2", "property": "electronic permittivity and Born charges", "method": {"name": "HSE06 perturbation theory, with the ions held, on the structure from r²SCAN", "program": "dft", "known_error": "In our tests of HSE06 on 19 crystals without moments, the electronic permittivity was typically 2% from the measured one, and at worst 35% too low, but no tested crystal was molecular or hydrogen-bonded."}, "notes": ["The indices and the reflectance, at normal incidence, hold well below the gap and above the vibrations, and the polarisability is by Clausius and Mossotti's relation. A single permittivity is a mean over directions, and the single index and the reflectance follow from the mean electronic permittivity. The principal indices are listed lowest first, and the birefringence is their spread.", "Tensors have x along a and y in the plane of a and b, and a Born tensor is that of the atom at its site's listed position, with a row for each direction of the field. An element's sites are numbered in the structure's order.", "The structure's stability wasn't tested in HSE06.", "The remaining notes are on the crystal's structure and ground state.", "The gap in r²SCAN is typically 20 to 30% too narrow, by our tests."], "structure": {"cell": {"a": 11.192, "b": 11.605, "c": 7.887}, "sites": [["Cs", "8a", 0, 0, 0], ["H", "16b", 0.0716, 0.2091, 0.634], ["As", "8a", 0, 0, 0.5195], ["O", "16b", 0.0269, 0.3812, 0.1305], ["O", "16b", 0.1191, 0.0266, 0.3842]], "relaxed_in": "r²SCAN", "starting_structure": "a measured one, of the deuterated compound, from the Crystallography Open Database"}, "values": {"electronic_permittivity": 2.35, "refractive_index": 1.53, "principal_refractive_indices": [1.522, 1.53, 1.55], "birefringence": 0.028, "reflectance_below_the_gap": 0.044, "electronic_polarisability_Å3_per_formula_unit": 9.5, "electronic_permittivity_tensor": [[2.34, 0, 0], [0, 2.4, 0], [0, 0, 2.32]], "born_charges_e": [{"site": "Cs", "mean": 1.33, "tensor": [[1.26, 0.03, 0], [0.11, 1.26, 0], [0, 0, 1.46]]}, {"site": "H", "mean": 0.84, "tensor": [[1.09, 0.93, 0.04], [0.88, 1.17, 0.06], [0.32, 0.37, 0.25]]}, {"site": "As", "mean": 3.08, "tensor": [[2.97, 0.18, 0], [-0.44, 3.04, 0], [0, 0, 3.23]]}, {"site": "O1", "mean": -1.55, "tensor": [[-1.39, -0.29, 0.03], [-0.12, -1.94, 0.34], [0.08, 0.48, -1.32]]}, {"site": "O2", "mean": -1.49, "tensor": [[-1.81, 0.34, 0.48], [0.44, -1.39, 0], [0.61, -0.12, -1.27]]}]}, "measured": ["Measured on CsH2AsO4 (I-42d): refractive index 1.53 (single crystal, at 1064 nm, along c, 293 K).", "Measured on CsH2AsO4 (I-42d): refractive index 1.57 (single crystal, at 532 nm, in the basal plane, 293 K).", "Measured on CsH2AsO4 (I-42d): refractive index 1.5722 (single crystal, at 347.2 nm, along c, 298 K)."], "ground_state": {"method": "r²SCAN", "program": "dft", "energy_above_hull_meV_per_atom": 0, "magnetic_order": "none"}, "run_times": {"this_property": ["HSE06 single point (16 atoms, 16 k-points): 14 s on 16 vCPUs (AMD EPYC).", "HSE06 DFPT permittivity and Born charges with their ground state (16 atoms, 16 k-points, further k-points of its own for the field's response): 44 s on 16 vCPUs (AMD EPYC).", "Together these used 15 vCPU-minutes."]}}